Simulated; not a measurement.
{"formula": "Cu3MnSe2S2", "space_group": "Cmm2", "property": "lattice thermal conductivity", "of": {"temperature_K": 600}, "method": {"name": "the phonons' Boltzmann equation with three-phonon, four-phonon and isotope scattering but none by spins, and wave-like tunnelling between branches, on forces from r²SCAN", "program": "The DFT code, phono3py 4.13 and FourPhonon 1.3, with our own scripts for the force constants", "known_error": "In our tests near 300 K, some in PBEsol, crystals that were too anharmonic for this method or had imaginary modes came out at 0.3 to 4 times the measured value."}, "notes": ["Se and S are ordered here on sites with like surroundings, over which a real sample may mix them at random. The conductivity is the ordered model's. Scattering by disorder is left out, so the disordered alloy's may be several times lower, above all where it mixes unlike masses.", "An element's sites are numbered in the order in which the structure lists them.", "Wavevectors q are in the reciprocal axes of the conventional cell.", "The remaining notes are on the crystal's structure and ground state.", "r²SCAN can choose the wrong magnetic order, or give one to a crystal that really has none."], "caution": "Some of these results are doubtful; see the notes after them.", "values": {"conductivity_W_per_m_K": null}, "structure": {"cell": {"a": 7.626, "b": 7.935, "c": 5.511}, "sites": [["Cu", "2a", 0, 0, 0], ["Cu", "4c", 0.25, 0.25, 0.4804], ["Mn", "2a", 0, 0, 0.4924], ["Se", "4d", 0.2503, 0, 0.7342], ["S", "4e", 0, 0.2244, 0.2602]], "relaxed_in": "r²SCAN", "starting_structure": "a calculated one, made by putting other elements into a structure from the Materials Project or the Crystallography Open Database and relaxing it with the learned potential PET-OMat"}, "ground_state": {"method": "r²SCAN", "program": "dft", "energy_above_hull_meV_per_atom": 45, "magnetic_order": "antiferromagnetic"}, "notes_on_the_results": {"notes": ["The conductivity isn't settled, since in displacements as large as thermal motion's at 600 K the cubic forces are 33.6% of the harmonic ones, and we trust force constants of the lattice at rest only up to 30%. Its phonons' widths are on average 7.0% of their frequencies. The fitted force constants give no imaginary phonon.", "The solution itself came to 2.22 W/(m K), as a mean over directions. That and the figures below may be far off, and count as no values. In our tests, crystals that were too anharmonic mostly came out at 0.4 to 0.9 times their measured conductivities, but CuI at 4 times. The force constants were fitted to the forces in 82 randomly displaced supercells, without the long-range forces of Born charges, for which the crystal's gap in r²SCAN is too narrow.", "By direction, the solution came to 2.11 W/(m K) along a, 2.29 along b and 2.25 along c.", "The forces are those of the antiferromagnetic state that was calculated, at 0 K. Its spins then have less symmetry than the crystal, so the fit averages the force constants over their domains, and misses the harmonic forces by 1.7%. Heat that the spins carry is left out, and so is their scattering of phonons. That scattering would lower the lattice's part, above all where the spins are disordered. In our test at 300 K, MnF₂, MnO and MnTe, and NiO and Fe₂O₃ with a U, came out at 0.7 to 1.4 times their measured conductivities, but Cr₂O₃ at 3.4 times.", "The heat capacity is 1.95 MJ/(m³ K). In displacements as large as classical thermal motion's, the cubic forces are 34% of the harmonic ones. The strongest bonds set that figure, which says little of a loosely held atom. Over all the modes, most of which carry little heat, the phonons' widths are on average 7.0% of their frequencies, and would be 3.2% without four-phonon scattering. Four-phonon collisions make 25% of the scattering of those that carry the heat.", "Half of the heat is carried by phonons below 30 cm⁻¹, and nine tenths below 62, in a spectrum that reaches 397 and whose widest gap runs from 311 to 362. Half is carried by free paths of over 50 nm, in modes that hold 0.52% of the heat capacity. Half is carried by phonons that are faster than 1.9 km/s, and half by those that live longer than 21 ps. These medians follow whichever modes still carry the heat, so more scattering can raise them.", "By frequency, 20% of the heat is carried below 20 cm⁻¹, and from there, in steps of 10 cm⁻¹, the shares are 26, 18, 17, 7, 5 and 2%, with 4% above 80. By branch, counted from the lowest at each wavevector, the first 6 carry 28, 30, 34, 2, 2 and 2%, and the other 18 together 2%.", "These are the 8 modes with the largest shares of the heat on this mesh of 1,386 wavevectors, each with its number of equivalent wavevectors, its frequency, speed and lifetime, and their joint share: branch 3 at q = (1/9, 0, 1/11), ×4, 27 cm⁻¹, 3.5 km/s, 51 ps, 3.3%; branch 3 at q = (0, 0, 1/11), ×2, 22 cm⁻¹, 3.9 km/s, 66 ps, 3.1%; branch 3 at q = (1/9, 0, 0), ×2, 19 cm⁻¹, 3.7 km/s, 79 ps, 2.9%; branch 3 at q = (0, 1/7, 0), ×2, 22 cm⁻¹, 3.6 km/s, 60 ps, 2.7%; branch 3 at q = (0, 1/7, 1/11), ×4, 29 cm⁻¹, 3.4 km/s, 40 ps, 2.6%; branch 3 at q = (1/9, 1/7, 1/11), ×8, 34 cm⁻¹, 3.4 km/s, 20 ps, 2.3%; branch 1 at q = (1/9, 1/7, 1/11), ×8, 19 cm⁻¹, 1.9 km/s, 62 ps, 2.3%; branch 2 at q = (1/9, 1/7, 0), ×4, 15 cm⁻¹, 1.9 km/s, 100 ps, 2.1%. The modes nearest Γ also stand for the longer waves that the mesh misses, so their shares, and those of the lowest frequencies, depend on the mesh. The four-phonon rates are sampled at random, so the lifetime and share of a mode that is scattered mostly that way can be far off.", "It would be 37% higher without four-phonon scattering, the same with one isotope of each element, and the same by relaxation times, which treat every collision as resisting the flow. Tunnelling between modes gives 5% of it, or 0.11 W/(m K), which is left out of the shares of the heat above. Our own correction for the longest sound waves, which phono3py's mesh samples poorly, gives 14% of the conductivity. In grains of 100 nm, whose walls scatter every phonon, it is 1.42 W/(m K), or 64% as much. That includes 0.11 W/(m K) of tunnelling, which was calculated again with the walls' scattering added to the modes' widths. Of the heat in those grains, tunnelling aside, half is carried below 41 cm⁻¹ and nine tenths below 71, and the lowest three branches carry 88%. With tunnelling, the conductivity within such a grain is 1.41 W/(m K) along a, 1.45 along b and 1.39 along c. Tunnelling isn't calculated again for the mean values without four-phonon scattering and with one isotope of each element, but is held at 0.11 W/(m K).", "By the fitted force constants, the lowest optical mode at Γ is 66 cm⁻¹, with 69% of its kinetic energy on Cu (40% on Cu2 and 30% on Cu1) and 26% on Se; and the lowest mode of the waves that double the cell, at q = (0, 0, 1/2), is 37 cm⁻¹, moving the atoms mostly along b, with 42% of its kinetic energy on Cu (41% on Cu2) and 39% on Se. Under 40 cm⁻¹ the fit can be off by tens of cm⁻¹, and can hide a weak instability. A mode can be low because its atoms are heavy, so these shares needn't show which atom is held most loosely.", "At 600 K its phonons are strongly damped. Heat then also shifts their frequencies, which is left out, and can change the value by a third or more.", "A separate calculation of its harmonic spectrum, by frozen waves, found no imaginary mode at its own wavevectors.", "The remaining notes are on the crystal's structure and ground state.", "In its magnetic order, a distortion strains the crystal by up to 0.2%, which is averaged out in the structure that is given.", "Calculated moments can open a gap as narrow as this crystal's in one that is really a metal, as r²SCAN's do in TaSe₂, though a real gap may also be wider."]}, "run_times": {"this_property": ["Drawing of randomly displaced supercells: 1 s on 4 vCPUs (Intel Xeon).", "r²SCAN single point, 90 runs (spin-polarised): from 39 s (48 atoms, 16 k-points) to 3.2 min (80 atoms, 20 k-points) on 16 vCPUs (AMD EPYC), summing to 2.5 h.", "phono3py and FourPhonon, phonon Boltzmann transport with three-phonon scattering and randomly sampled four-phonon processes, after a fit of force constants to given forces (8 atoms, 1,386 three-phonon q-points): 4.5 min on 16 vCPUs (AMD EPYC).", "Together these used 42 vCPU-hours."]}}